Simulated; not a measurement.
{"series": "RhCl(PF3)2* → RhCl(PF3)* + PF3*, on the clean faces of conductors", "what_changes": "the face", "about": "These values are gathered from the members' own records, and the series may have further members that aren't given here. A pair of members is compared in the methods that have both. The methods disagree on it if two put it in opposite orders, each by more than any stated margin, and it's otherwise too close to tell if one is within that margin. Signs are counted likewise. A percentage is null where the mean size is within the margin. Agreement between methods doesn't show that they're right.", "quantities": [{"quantity": "the reaction's energy, in eV", "methods_and_checks": ["Plane-wave PAW DFT. rev-vdW-DF2 made the structures and vibrations, from starts that learned potentials proposed, and r²SCAN+rVV10, optB88-vdW and RPBE are single points on those structures. optB88-vdW is close kin to rev-vdW-DF2, so their agreement shows little, and RPBE has no dispersion, so it binds large fragments too weakly. A star marks what is adsorbed. Each fragment is alone in its cell on a clean face, where a film that grows is crowded and rough. Energies are electronic, with no zero-point energy unless they say so. Against 9 binding energies of H, O and small molecules on Ru, Rh and Ir, derived from measurements, the mean absolute error was 0.33 eV (29% of the mean size) in rev-vdW-DF2, 0.49 (43%) in r²SCAN+rVV10, 0.33 (29%) in optB88-vdW and 0.29 (25%) in RPBE. In rev-vdW-DF2, all of them were too strong. RPBE's error is mostly that of NH₃ and two alkanes, which it binds too weakly or not at all. In rev-vdW-DF2, 7 differences between them of over 0.2 eV (0.61 on average) were 25% off, and 100% had the right sign. So rev-vdW-DF2 missed our pass mark (0.2 eV and 25%, with differences under 50% off and 85% right in sign). Trends between faces are barely tested. No measured case had a halogen, a precursor or a large ligand, or was on Mo or a compound. In all 26 whole reactions that were checked against tabulated enthalpies (of metal halides, carbonyls and RuO₄), all four methods put the way from the gaseous precursor to the film too far uphill, by a mean 1.6 to 1.9 eV a molecule (47% to 57% of the mean size). Their spread doesn't show this error, and how it's shared among the steps is unknown."], "members": [{"member": "MnP-type RhSi(011)", "rev-vdW-DF2": 0.13, "r²SCAN+rVV10": 0.24, "optB88-vdW": 0.16, "RPBE": 0.45}, {"member": "Rh(100)", "note": "RhCl(PF3)2* is 0.17 eV higher in rev-vdW-DF2 in the lowest pose found with no bond past the usual limit.", "rev-vdW-DF2": -0.25, "r²SCAN+rVV10": -0.18, "optB88-vdW": -0.24, "RPBE": -0.47}, {"member": "Rh(111)", "rev-vdW-DF2": -0.41, "r²SCAN+rVV10": -0.51, "optB88-vdW": -0.37, "RPBE": -0.46}, {"member": "Rh(211)", "note": "RhCl(PF3)2* is 0.16 eV higher in rev-vdW-DF2 in the lowest pose found with no bond past the usual limit.", "rev-vdW-DF2": -0.53, "r²SCAN+rVV10": -0.5, "optB88-vdW": -0.56, "RPBE": -0.9}, {"member": "RhAl(110)", "rev-vdW-DF2": -0.97, "r²SCAN+rVV10": -1.07, "optB88-vdW": -0.92, "RPBE": -0.98}], "agreement": {"margin": 0.05, "all methods but RPBE": {"on_each_member's_sign": {"agree": 5, "disagree": 0}, "on_each_pair's_order": {"agree": 9, "disagree": 0, "too_close_to_tell": 1}}, "all methods": {"on_each_member's_sign": {"agree": 5, "disagree": 0}, "on_each_pair's_order": {"agree": 8, "disagree": 0, "too_close_to_tell": 2}}, "r²SCAN+rVV10 against rev-vdW-DF2": {"on_each_member's_sign": {"agree": 5, "disagree": 0}, "on_each_pair's_order": {"agree": 9, "disagree": 0, "too_close_to_tell": 1}, "mean_difference": 0.002, "mean_absolute_difference_as_percent_of_the_mean_size": 17.9, "mean_absolute_difference_in_changes_between_members_as_percent_of_their_mean_size": 23.8}, "optB88-vdW against rev-vdW-DF2": {"on_each_member's_sign": {"agree": 5, "disagree": 0}, "on_each_pair's_order": {"agree": 10, "disagree": 0}, "mean_difference": 0.02, "mean_absolute_difference_as_percent_of_the_mean_size": 7.0, "mean_absolute_difference_in_changes_between_members_as_percent_of_their_mean_size": 7.7}, "RPBE against rev-vdW-DF2": {"on_each_member's_sign": {"agree": 5, "disagree": 0}, "on_each_pair's_order": {"agree": 9, "disagree": 0, "too_close_to_tell": 1}, "mean_difference": -0.066, "mean_absolute_difference_as_percent_of_the_mean_size": 42.4, "mean_absolute_difference_in_changes_between_members_as_percent_of_their_mean_size": 64.1}}}, {"quantity": "the barrier, as the rise from the reactants to the highest of them, the top and the products, in eV", "methods_and_checks": ["Plane-wave PAW DFT. rev-vdW-DF2 made the structures and vibrations, from starts that learned potentials proposed, and r²SCAN+rVV10, optB88-vdW and RPBE are single points on those structures. optB88-vdW is close kin to rev-vdW-DF2, so their agreement shows little, and RPBE has no dispersion, so it binds large fragments too weakly. A star marks what is adsorbed. Each fragment is alone in its cell on a clean face, where a film that grows is crowded and rough. Energies are electronic, with no zero-point energy unless they say so. Against 15 barriers of small molecules on Ru, Rh, Ir and NiAl, derived from measurements (three are those of functionals that match molecular beams, one of them RPBE), the mean absolute error was 0.41 eV (46% of the mean size) in rev-vdW-DF2, 0.50 (55%) in r²SCAN+rVV10, 0.35 (39%) in optB88-vdW and 0.16 (18%) in RPBE. On average rev-vdW-DF2 put the 7 from the gas 0.56 eV (77%) too low, the 5 splittings on the surface 0.29 eV (31%) too low and the 3 recombinations 0.28 eV (22%) too high. In rev-vdW-DF2, 29 differences between them of over 0.2 eV (0.87 on average) were 58% off, and 86% had the right sign. So rev-vdW-DF2 missed our pass mark (0.2 eV and 25%, with differences under 50% off and 85% right in sign). RPBE met it. Trends between faces are barely tested. No measured case had a halogen, a precursor or a large ligand, or was on Mo or a silicide. In all 26 whole reactions that were checked against tabulated enthalpies (of metal halides, carbonyls and RuO₄), all four methods put the way from the gaseous precursor to the film too far uphill, by a mean 1.6 to 1.9 eV a molecule (47% to 57% of the mean size). Their spread doesn't show this error, and how it's shared among the steps is unknown."], "members": [{"member": "MnP-type RhSi(011)", "note": "On PET-MAD the molecule broke as it landed in 38 of 112 tries, so it probably also has a faster way to split than this one.", "rev-vdW-DF2": 0.8, "r²SCAN+rVV10": 0.85, "optB88-vdW": 0.77, "RPBE": 0.87}, {"member": "Rh(100)", "note": "The Rh–P distance is already 3.04 Å in the minimum before this saddle, as such a bond is stretched in the reactant too. RhCl(PF3)2* is 0.17 eV higher in rev-vdW-DF2 in the lowest pose found with no bond past the usual limit. On PET-MAD the molecule broke as it landed in 99 of 112 tries, so it probably also has a faster way to split than this one.", "rev-vdW-DF2": 0.05, "r²SCAN+rVV10": 0.07, "optB88-vdW": 0.05, "RPBE": 0.07}, {"member": "Rh(111)", "note": "On PET-MAD the molecule broke as it landed in 12 of 64 tries, so it probably also has a faster way to split than this one.", "rev-vdW-DF2": 0.13, "r²SCAN+rVV10": 0.19, "optB88-vdW": 0.13, "RPBE": 0.08}, {"member": "Rh(211)", "note": "On the lowest proposed path DFT found no saddle, and its start relaxed straight to the products. RhCl(PF3)2* is 0.16 eV higher in rev-vdW-DF2 in the lowest pose found with no bond past the usual limit. On PET-MAD the molecule broke as it landed in 63 of 112 tries, so it probably also has a faster way to split than this one.", "rev-vdW-DF2": 0.21, "r²SCAN+rVV10": 0.14, "optB88-vdW": 0.21, "RPBE": 0.23}, {"member": "RhAl(110)", "note": "On the lowest proposed path DFT couldn't converge this step's saddle, so the barrier is only an estimate, which may be too high or too low. On PET-MAD the molecule broke as it landed in 61 of 112 tries, so it probably also has a faster way to split than this one.", "rev-vdW-DF2": 0.63, "r²SCAN+rVV10": 0.75, "optB88-vdW": 0.57, "RPBE": 0.57}], "agreement": {"margin": 0.05, "all methods but RPBE": {"on_each_member's_sign": {"agree": 4, "disagree": 0, "too_close_to_tell": 1}, "on_each_pair's_order": {"agree": 9, "disagree": 0, "too_close_to_tell": 1}}, "all methods": {"on_each_member's_sign": {"agree": 4, "disagree": 0, "too_close_to_tell": 1}, "on_each_pair's_order": {"agree": 8, "disagree": 0, "too_close_to_tell": 2}}, "r²SCAN+rVV10 against rev-vdW-DF2": {"on_each_member's_sign": {"agree": 4, "disagree": 0, "too_close_to_tell": 1}, "on_each_pair's_order": {"agree": 9, "disagree": 0, "too_close_to_tell": 1}, "mean_difference": 0.036, "mean_absolute_difference_as_percent_of_the_mean_size": 17.6, "mean_absolute_difference_in_changes_between_members_as_percent_of_their_mean_size": 21.0}, "optB88-vdW against rev-vdW-DF2": {"on_each_member's_sign": {"agree": 4, "disagree": 0, "too_close_to_tell": 1}, "on_each_pair's_order": {"agree": 10, "disagree": 0}, "mean_difference": -0.018, "mean_absolute_difference_as_percent_of_the_mean_size": 4.9, "mean_absolute_difference_in_changes_between_members_as_percent_of_their_mean_size": 7.5}, "RPBE against rev-vdW-DF2": {"on_each_member's_sign": {"agree": 4, "disagree": 0, "too_close_to_tell": 1}, "on_each_pair's_order": {"agree": 9, "disagree": 0, "too_close_to_tell": 1}, "mean_difference": 0.0, "mean_absolute_difference_as_percent_of_the_mean_size": 12.1, "mean_absolute_difference_in_changes_between_members_as_percent_of_their_mean_size": 16.5}}}]}